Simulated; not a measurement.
{"formula": "Mg2TeSe", "space_group": "P3m1", "property": "point defect", "of": {"defect": "interstitial Mg"}, "method": {"name": "HSE06 supercell at one k-point, with the atoms held where r²SCAN+rVV10 left them after a search in PBEsol, and corrected for its size", "program": "VASP 6.6.1, with our DFT code for the band gap and the permittivities, and pydefect 0.10.1 for the correction"}, "notes": ["Charges from +2 to 0 were calculated, in a supercell of 48 atoms whose images lie 11.3 Å apart. There, at one mean-value k-point, away from Γ, VASP relaxed seven defect structures with PBEsol, and then, with r²SCAN+rVV10, the best at each charge that the defect held. A relaxation stops, often at its first step in the second functional, once it is predicted to gain under 4 meV more in the first or 8 meV in the second, and that gain is counted. One that runs out of steps may have up to 50 meV left. The size correction (after Kumagai and Oba) uses a static permittivity of 7.0 to 7.5 by axis.", "Only its likeliest places were calculated, so a lower one may have been missed. Only the nearest neighbours are listed, so longer bonds may be left out.", "The remaining notes are on the crystal's structure and ground state.", "The gap in r²SCAN+rVV10 is typically 20 to 30% too narrow, by our tests.", "With spin–orbit coupling a gap in r²SCAN+rVV10 is usually too narrow, so it needn't be nearer the real one than the gap without."], "caution": "Some of these results are doubtful; see the notes after them.", "structure": {"cell": {"a": 4.38, "c": 7.116}, "sites": [["Mg", "1a", 0, 0, 0], ["Mg", "1b", "1/3", "2/3", 0.4598], ["Te", "1a", 0, 0, 0.6073], ["Se", "1b", "1/3", "2/3", 0.0989]], "relaxed_in": "r²SCAN+rVV10", "starting_structure": "a calculated one from the Alexandria database"}, "values": {"host_band_gap_eV": 2.67, "stable_charges": [2, 1, 0], "further_charges_may_be_stable": true, "transition_levels": [{"charges": "+2/+1", "above_valence_band_eV": 1.97, "below_conduction_band_eV": 0.69}, {"charges": "+1/0", "above_valence_band_eV": null, "below_conduction_band_eV": null}]}, "ground_state": {"method": "r²SCAN+rVV10", "program": "our DFT code", "energy_above_hull_meV_per_atom": 35, "magnetic_order": "none"}, "notes_on_the_results": {"notes": ["VASP then ran HSE06 on four of the defect's structures and on the perfect cell, with the atoms held. Those are the states that were stable in r²SCAN or might become so, and the hybrid hasn't tested any other charge. The valence-band top is the perfect cell's highest level, moved by r²SCAN's step from its k-point to the true top, and the gap of 2.7 eV is HSE06's by our DFT code. These values leave out spin–orbit coupling, which narrows the ground state's gap by 0.26 eV.", "A carrier that is widely spread in r²SCAN isn't shown to be localised in the hybrid. In so small a cell its exchange with itself and the size correction then make its level too deep, so that isn't settled.", "As the Fermi level rises through the gap, the defect's charge goes from +2 to +1, then 0. (+2/+1) lies 1.97 eV above the valence-band top and 0.69 eV below the conduction-band bottom. (+1/0) isn't settled, and came out 2.41 eV above the valence-band top and 0.25 eV below the conduction-band bottom. No negative state was found to be stable in the gap.", "Counting from the valence-band top, the study from r²SCAN+rVV10's energies, in the same gap, has (+2/+1) at 1.69 eV; (+1/0) not settled. That study's energy at a charge of +1 isn't plain r²SCAN's, whose self-interaction tends to spread a carrier. The trapped electron's energy is taken from its orbital, as calculated in the same structure without that carrier. Not all of that study's levels are settled.", "At a charge of +2, it has 3 Te at 2.89 Å, 3 Se at 2.96 to 3.00 Å and 3 Mg at 3.13 Å. At a charge of +1, with one unpaired electron and 40% of the atoms' spin on one Mg, it has 3 Te at 2.85 Å, 3 Mg at 3.07 Å and 3 Se at 3.37 to 3.43 Å. At a charge of 0, it has 3 Te at 2.84 Å and 6 Mg at 2.92 to 3.41 Å.", "With self-interaction taken out, the study in r²SCAN traps an electron 0.97 eV from the conduction-band bottom, at a charge of +1. Methods can differ by half an eV or more on such a carrier, even on one structure.", "No run was made at a negative charge, since the search stops where PBEsol shows no level of the defect's own for more electrons, so such a state isn't ruled out.", "HSE06 often makes so wide a gap too narrow, by a few tenths of an eV or, in the widest, by over 2 eV, so levels may lie further from one edge or both than is given, and one just inside the true gap may be missed.", "The remaining notes are on the crystal's structure and ground state.", "Another structure of this formula, one from Alexandria in space group I-42d, lies 12 meV per atom below the crystal."], "on_the_method": {"known_error": "This sort of defect wasn't checked systematically, but donors' levels deeper than 0.1 eV were 0.3 eV from measured ones on average, and anion vacancies' 0.5 eV."}}, "run_times": {"this_property": ["Our DFT code, r²SCAN single point, 2 runs (4 atoms): 6 s (108 k-points) and 11 s (450 k-points) on 4 vCPUs (AMD EPYC).", "Our DFT code, r²SCAN single point with band energies, 2 runs (4 atoms, 108 k-points): 6 s (bands at 7 k-points) and 11 s (bands at 68 k-points) on 4 vCPUs (AMD EPYC).", "Our DFT code, HSE06 single point (4 atoms, 108 k-points): 12 s on 16 vCPUs (AMD EPYC).", "Our DFT code, r²SCAN single point with band energies (4 atoms, 196 k-points, bands at 4 k-points): 8 s on 4 vCPUs (Intel Xeon).", "Our DFT code, r²SCAN DFPT Γ-point phonons, permittivity and Born charges with their ground state (4 atoms, 144 k-points, further k-points of its own for the field's response): 42 s on 4 vCPUs (AMD EPYC).", "pydefect, finite-size charge corrections, 16 runs: 2 to 6 s each on 4 vCPUs, summing to 40 s.", "Its runs, timed or not, include those on the perfect crystal, and the semilocal search for the defect's structures."]}}